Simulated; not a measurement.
{"formula": "V5FeRu6", "space_group": "Cmmm", "property": "relaxed structure and formation energy", "method": {"name": "r²SCAN", "program": "dft", "known_error": "On magnetic metals in our tests, it missed measured formation enthalpies by 0.08 eV per atom and volumes by 2% on average. Its competing phases and elements may have used any of our builds. Put on one zero, their energies agreed within 0.13 meV per atom in nine of ten, but about one magnetic run in fifty ended in another state."}, "notes": ["A learned potential took the relaxation's first steps, and DFT finished it. No distortion of lower symmetry was looked for, except any that an order of spins or orbitals brings, so the crystal may be unstable against one.", "The hull is built from a list of measured and predicted phases of these elements, in the same method. Most of those were relaxed by a learned potential and then loosely by DFT, which in a few left the potential's cell as it was.", "In our tests the cohesive energies of 22 transition metals missed by 0.4 eV per atom on average, and a compound carries its elements' errors in proportion.", "The states at the Fermi level are averaged over about 0.1 eV.", "A label such as V1 counts that element's sites, in the structure's order.", "The formation energy is relative to bcc V, ferromagnetic bcc Fe and hcp Ru.", "Our list of phases has no other structure of this formula, so none was compared.", "r²SCAN puts the magnetic metals Cr, Fe and Co too low in energy beside many of their compounds, so one that has been made can seem unstable, most of all where that element is among its competing phases. In our tests, the formation energies of CoSb, Co₂P, Zr₂Co, HfCo₂, FeGe, FeSi and Cr₃Si lay about 0.1 to 0.2 eV per atom above measured ones, but those of Pt's alloys with Cr or Fe (CrPt₃, FePt, FePt₃ and Fe₃Pt) lay about as far below.", "r²SCAN can give a metal moments that are too large, or that the real one lacks, and can choose the wrong order."], "caution": "Some of these results are doubtful; see the notes after them.", "values": {"formation_energy_eV_per_atom": -0.278, "energy_above_hull_meV_per_atom": 14, "cohesive_energy_eV_per_atom": 5.76, "band_gap_eV": 0.0, "states_at_fermi_level_per_eV_per_atom": 0.89, "unenhanced_sommerfeld_coefficient_mJ_per_K2_per_mol_of_atoms": 2.09, "density_g_per_cm3": 9.5, "volume_Å3_per_atom": 13.36, "magnetic_order": "ferrimagnetic", "kind_of_order_is_decided_in_this_method": false, "net_moment_μB_per_formula_unit": 1.38, "dimensions_of_bonding": 3, "is_polar": false, "nearest_neighbours_Å": {"V–Ru": 2.55, "Fe–Ru": 2.6}, "neighbours": {"V1": "8 Ru (4 at 2.58 and 4 at 2.62 Å), 4 V at 2.99 Å and 2 Fe at 2.99 Å", "V2": "8 Ru (2 at 2.57, 2 at 2.58 and 4 at 2.59 Å) and 6 V at 2.99 Å", "V3": "8 Ru (2 at 2.55, 4 at 2.59 and 2 at 2.61 Å), 2 Fe at 2.95 Å and 4 V (2 at 2.99 and 2 at 3.07 Å)", "Fe": "8 Ru (4 at 2.60 and 4 at 2.61 Å) and 6 V (4 at 2.95 and 2 at 2.99 Å)", "Ru1": "6 V (2 at 2.55 and 4 at 2.58 Å), 2 Fe at 2.60 Å and 6 Ru (1 at 2.96, 4 at 3.01 and 1 at 3.02 Å)", "Ru2": "7 V at 2.57 to 2.62 Å, 1 Fe at 2.61 Å and 6 Ru (2 at 2.95, 1 at 2.97 and 3 at 3.01 Å)"}, "lowest_mixture_of_other_formulas": [{"formula": "V5Ru3", "space_group": "Cmmm", "share_of_atoms": 0.333, "formation_energy_eV_per_atom": -0.367, "structure_is_from": "Alexandria"}, {"formula": "V3Ru5", "space_group": "Pbam", "share_of_atoms": 0.333, "formation_energy_eV_per_atom": -0.29, "structure_is_by_analogy": true}, {"formula": "VFeRu2", "space_group": "Fm-3m", "share_of_atoms": 0.333, "formation_energy_eV_per_atom": -0.219, "structure_is_from": "the Materials Project"}], "energy_above_that_mixture_meV_per_atom": 14}, "structure": {"cell": {"a": 4.228, "b": 12.679, "c": 5.98}, "sites": [["V", "2a", 0, 0, 0], ["V", "4i", 0, 0.3335, 0], ["V", "4j", 0, 0.338, 0.5], ["Fe", "2d", 0, 0, 0.5], ["Ru", "4l", 0, 0.5, 0.2478], ["Ru", "8n", 0, 0.1691, 0.2515]], "relaxed_in": "r²SCAN", "before_relaxation": {"source": "a calculated one from the Alexandria database", "space_group": "Cmmm", "cell": {"a": 4.253, "b": 12.755, "c": 5.995}, "sites": [["V", "2a", 0, 0, 0], ["V", "4i", 0, 0.3344, 0], ["V", "4j", 0, 0.3407, 0.5], ["Fe", "2d", 0, 0, 0.5], ["Ru", "4l", 0, 0.5, 0.2468], ["Ru", "8n", 0, 0.1704, 0.2505]]}}, "notes_on_the_results": {"notes": ["The magnetic order is undecided, since the lowest states are too close to rank with confidence."]}, "run_times": {"relaxation_and_ground_state": ["The learned potential PET-OMat, first guess at the structure, which DFT may not use (12 atoms): 10 s on 4 vCPUs (AMD EPYC).", "r²SCAN single point, 4 runs (12 atoms): from 8 s (192 k-points, light settings) to 24 s (72 k-points, spin-polarised) on 4 vCPUs (AMD EPYC), summing to 58 s.", "r²SCAN single point, 7 runs (spin-polarised): from 15 s (12 atoms, 540 k-points) to 39 s (24 atoms, 288 k-points) on 16 vCPUs (AMD EPYC), summing to 2.7 min.", "r²SCAN relaxation, 4 runs (spin-polarised): from 25 s (12 atoms, 270 k-points, 6 steps) to 51 s (24 atoms, 135 k-points, 6 steps) on 16 vCPUs (AMD EPYC), summing to 2.1 min.", "r²SCAN single point (24 atoms, 96 k-points, spin-polarised, light settings): 37 s on 16 vCPUs (AMD EPYC).", "r²SCAN single point with band energies (12 atoms, 576 k-points, bands at 244 k-points, spin-polarised): 39 s on 16 vCPUs (AMD EPYC).", "Together these used 1.7 vCPU-hours."]}}